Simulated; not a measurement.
{"formula": "Hf2PdZn16", "space_group": "R3m", "property": "orbital make-up of the electronic states", "method": {"name": "r²SCAN, with Löwdin's projections of the states", "program": "our DFT code", "known_error": "In our tests on 61 crystals, our DFT code and VASP agreed within 0.05 eV on a centre and 1 point on a share nine times in ten, but another choice of orbitals often changes a share by 10 to 60% of itself, and typically moves a centre by 0.1 eV, or by 0.3 for an early metal's d and 0.7 for a metal's p."}, "notes": ["Our DFT code projects the states on free atoms' orbitals, made orthogonal by Löwdin's method, and our own script averages over energy, so counts and shares are approximate.", "A shell's centre is the mean energy of the middle 80% of its filled states, over all its element's atoms, and its marks are the means around their 10% and 90% points. Its count includes its share of the bonds, so a formally empty shell has one too.", "In our tests against measurement (in arXiv:1505.05245 and arXiv:2007.11150), r²SCAN put the d states of Zn and Cd 1.6 to 3.2 eV too high.", "Energies are from the Fermi level, and states are counted down to −12 eV, or −17 for Hf 5d and Zn 3d. A shell may have gaps between its marks, so its centre is a mean and needn't be a level. Weight in a distant band can pull a mark far out, and the centre too.", "Densities of states are of both spins, and are converged to about 5%, except beside narrow peaks and in dips. Those at the Fermi level are averaged over about 0.1 eV, so beside a steep edge they take in its tail.", "These states are calculated without spin–orbit coupling, which would split Hf 5d."], "caution": "Some of these results are doubtful; see the notes after them.", "values": {"filled_shells": {"Hf 5d": {"electrons_per_atom": 3.8, "centre_eV": -2.06, "lower_mark_eV": -6.5, "upper_mark_eV": -0.3}, "Pd 4d": {"electrons_per_atom": 9.5, "centre_eV": -3.33, "lower_mark_eV": -5.3, "upper_mark_eV": -2.0}, "Zn 3d": {"electrons_per_atom": 10.0, "centre_eV": -7.88, "lower_mark_eV": -8.7, "upper_mark_eV": -7.2}}, "states_at_the_fermi_level_per_eV_per_atom": 0.27, "mean_states_per_eV_per_atom_in_ranges_from_the_fermi_level": {"−1.5 to 0 eV": 0.34, "−0.3 to 0 eV": 0.28, "0 to 0.3 eV": 0.22, "0 to 1.5 eV": 0.25}, "shares_at_the_fermi_level_percent": {"Hf 5d": 40, "Pd 4d": 3, "Zn 3d": 2, "the rest": 54}, "states_at_the_fermi_level_per_eV_per_atom_of_its_element": {"Hf 5d": 1.03, "Pd 4d": 0.16, "Zn 3d": 0.008}}, "structure": {"cell": {"a": 8.668, "c": 12.769}, "sites": [["Hf", "3a", 0, 0, 0], ["Hf", "3a", 0, 0, 0.3296], ["Pd", "3a", 0, 0, 0.5642], ["Zn", "3a", 0, 0, 0.7694], ["Zn", "9b", 0.1632, 0.8368, 0.1464], ["Zn", "9b", 0.1665, 0.8335, 0.4967], ["Zn", "9b", 0.1747, 0.8253, 0.8464], ["Zn", "18c", 0.0345, 0.3675, 0.3292]], "relaxed_in": "r²SCAN", "starting_structure": "a calculated one from the Alexandria database"}, "ground_state": {"method": "r²SCAN", "program": "our DFT code", "energy_above_hull_meV_per_atom": 23, "magnetic_order": "none"}, "notes_on_the_results": {"notes": ["Within 1.5 eV of the Fermi level the density of states, per eV and atom and averaged over about 0.1 eV, is highest (0.41) at −0.75 eV. Within 1.5 eV of the Fermi level it is lowest (0.20) at +0.65 eV.", "The rest of the states lies in shells that aren't named, such as most elements' outer s, or in no orbital, as between the atoms. At the Fermi level it is so large that the named shells are a poor description. Most metals' empty p shells aren't projected on, so their neighbours' counts and shares take in part of that weight."]}, "run_times": {"this_property": ["Our DFT code, r²SCAN single point with density of states (19 atoms, 6×6×6 k-mesh, 10×10×10 k-mesh for the density of states): 2.3 min on 16 vCPUs (Intel Xeon)."]}}